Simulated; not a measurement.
{"formula": "SrCaSn", "space_group": "Pnma", "property": "point defect", "of": {"defect": "La on Sr's site"}, "method": {"name": "HSE06 supercell at one k-point, with the atoms held where r²SCAN left them after a search in PBEsol, and corrected for its size", "program": "VASP 6.6.1, with our DFT code for the band gap and the permittivities, and pydefect 0.10.1 for the correction"}, "notes": ["Charges from +1 to −1 were calculated, in a supercell of 48 atoms whose images lie 12.8 Å apart. There, at one mean-value k-point, away from Γ, VASP relaxed eleven defect structures with PBEsol, and then, with r²SCAN, the best at each charge that the defect held. A relaxation stops, often at its first step in the second functional, once it is predicted to gain under 4 meV more in the first or 8 meV in the second, and that gain is counted. One that runs out of steps may have up to 50 meV left. The size correction (after Kumagai and Oba) uses a static permittivity of 22 to 23 by axis.", "Where La has a partly filled d or f shell, its levels are less sure, since its structures and spins come from semilocal functionals, and a hybrid too can misplace such a shell.", "Only the nearest neighbours are listed, so longer bonds may be left out.", "A shallow level's depth isn't the hybrid's own, since the model takes its mass and permittivity from the study in r²SCAN."], "values": {"host_band_gap_eV": 0.67, "stable_charges": [1, 0], "transition_levels": [{"charges": "+1/0", "above_valence_band_eV": 0.67, "below_conduction_band_eV": 0.0, "kind": "shallow donor"}]}, "structure": {"cell": {"a": 8.455, "b": 5.17, "c": 9.609}, "sites": [["Sr", "4c", 0.0211, 0.25, 0.1821], ["Ca", "4c", 0.1488, 0.25, 0.5714], ["Sn", "4c", 0.2652, 0.25, 0.8916]], "relaxed_in": "r²SCAN", "starting_structure": "a measured one from the Crystallography Open Database"}, "ground_state": {"method": "r²SCAN", "program": "our DFT code", "energy_above_hull_meV_per_atom": 0, "magnetic_order": "none"}, "notes_on_the_results": {"notes": ["VASP then ran HSE06 on three of the defect's structures and on the perfect cell, with the atoms held. Those are the states that were stable in r²SCAN or might become so, with any other spin that lay lowest in PBEsol but that neither of the two could hold, and the hybrid hasn't tested any other charge. The valence-band top is the perfect cell's highest level, moved by r²SCAN's step from its k-point to the true top, and the gap of 0.7 eV is HSE06's by our DFT code. These values leave out spin–orbit coupling, which narrows the ground state's gap by 0.04 eV.", "As the Fermi level rises through the gap, the defect's charge goes from +1 to 0. (+1/0) is shallow: no deeper state of its electron was found, and a hydrogen-like model with a calculated band mass of 0.27 free-electron masses binds it by under 0.01 eV. No negative state was found to be stable in the gap (though the crossing (+1/−1) lies only 0.18 eV inside the conduction band).", "Counting from the valence-band top, the study from r²SCAN's energies, in the same gap, has (+1/0) shallow, under 0.01 eV from the conduction-band bottom by a hydrogen-like model.", "At a charge of +1, it has 5 Sn at 3.30 to 3.65 Å and 6 Ca at 3.81 to 4.00 Å, where Sr had 5 Sn at 3.47 to 3.74 Å and 6 Ca at 3.79 to 3.98 Å.", "The remaining notes are on the crystal's structure and ground state.", "At its size, the gap in r²SCAN is typically 20 to 40% too narrow, by our tests, and can be under half the real one."], "on_the_method": {"known_error": "Twenty donors' levels were 0.13 eV from measured ones on average, but the eight deeper than 0.1 eV were 0.3 off and the worst 1.2."}}, "run_times": {"this_property": ["Our DFT code, r²SCAN single point, 2 runs (12 atoms): 11 s (24 k-points) and 19 s (90 k-points) on 4 vCPUs (AMD EPYC).", "Our DFT code, HSE06 single point with band energies (12 atoms, 54 k-points, bands at 4 k-points): 2.5 min on 32 vCPUs (AMD EPYC).", "Our DFT code, r²SCAN single point with band energies (12 atoms, 54 k-points, bands at 4 k-points): 13 s on 4 vCPUs (AMD EPYC).", "Our DFT code, r²SCAN DFPT Γ-point phonons, permittivity and Born charges with their ground state (12 atoms, 90 k-points, further k-points of its own for the field's response): 2.3 min on 16 vCPUs (AMD EPYC).", "pydefect, finite-size charge corrections, 13 runs: 2 to 3 s each on 4 vCPUs (AMD EPYC), summing to 31 s.", "Its runs, timed or not, include those on the perfect crystal, and the semilocal search for the defect's structures."]}}